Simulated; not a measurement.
{"formula": "NdAuIn", "space_group": "P-62m", "property": "phonon-limited electrical resistivity", "method": {"name": "Harmonic phonons and their coupling to the electrons by linear response in r²SCAN, without spin–orbit coupling, and then the Boltzmann equation, whose result our own script scales to the converged plasma energy", "program": "our DFT code", "known_error": "In our tests it gave 0.35 to 1.6 times the measured resistivities of 37 compounds, and typically 0.85 times, but no crystal in those tests has 4f moments."}, "notes": ["The mesh of phonons stands for a supercell 12 Å wide. The electrons' smearing of 0.4 eV, with which the phonons were calculated, can hide a weak charge-density wave. For the sums over the Fermi surface, the phonons and their coupling were interpolated onto a much denser mesh.", "The resistivity that is given without an axis is the inverse of the conductivity's mean over directions, the mean free path is a mean too, and the plasma energy a root mean square.", "The 4f moments of Nd, which would scatter the carriers too, are left out. Spin–orbit coupling is left out, which may matter with Au.", "In our tests on 20 superconductors, λ in r²SCAN was typically 1.5 times the value inferred from experiment.", "The remaining notes are on the crystal's structure and ground state.", "Nd is calculated as trivalent, with its 4f electrons held in the core, so their moment and levels are left out. Its PAW file is pslibrary's, regenerated with an added f projector that was set by agreement with VASP.", "The ground state's values with spin–orbit coupling are our DFT code's without it, plus the changes that VASP finds in r²SCAN, since our DFT code can't add it with our PAW files that hold 4f electrons in the core."], "caution": "Some of these results are doubtful; see the notes after them.", "structure": {"cell": {"a": 7.803, "c": 4.15}, "sites": [["Nd", "3f", 0.4094, 0, 0], ["Au", "1a", 0, 0, 0], ["Au", "2d", "1/3", "2/3", 0.5], ["In", "3g", 0.7478, 0, 0.5]], "relaxed_in": "r²SCAN", "starting_structure": "a measured one from the Crystallography Open Database"}, "values": {"resistivity_300K_microohm_cm": 45, "resistivity_by_axis_300K_microohm_cm": {"a": 76, "c": 24}, "resistivity_rise_300K_percent_per_K": 0.34, "resistivity_77K_microohm_cm": 9.7, "resistivity_of_8nm_wire_along_best_of_three_axes_300K_microohm_cm": 30, "current_weighted_mean_free_path_300K_nm": 6.5, "drude_lifetime_300K_fs": 11, "electronic_thermal_conductivity_by_wiedemann_franz_300K_W_per_m_K": 16, "plasma_energy_eV": 3.2, "plasma_energy_by_axis_eV": {"a": 2.1, "c": 4.6}, "root_mean_square_fermi_speed_1e6_m_per_s": 0.46, "states_of_both_spins_at_fermi_level_per_eV_per_atom": 0.44, "electron_phonon_coupling_lambda": 0.33, "transport_electron_phonon_coupling": 0.39, "phonon_energy_below_which_half_of_the_transport_coupling_lies_meV": 8.7, "phonon_energy_below_which_half_of_the_resistivity_at_77K_lies_meV": 8.0}, "ground_state": {"method": "r²SCAN", "program": "our DFT code", "energy_above_hull_meV_per_atom": 0, "magnetic_order_without_4f_moments": "none"}, "notes_on_the_results": {"notes": ["In μΩ cm, the resistivity is 1207 times the transport coupling, λ_tr, over the square of the plasma energy in eV, times 0.99 for how fully 300 K excites the phonons, and times 0.96 for the rest: the current favours the states that scatter least, and the bands change within kT of the Fermi level. The rise with temperature and the value at 77 K are by Ziman's formula, which at 77 K lay 10 to 80% above the full Boltzmann equation in our tests.", "The wire is a square one along c, the best of three directions at right angles, whose walls scatter every electron diffusely. Wires in other directions may differ: in our two tests on cubic metals, they gave up to 7% more in NiAl, and about twice as much in ReO₃.", "The mean free path isn't scaled to the converged plasma energy, and its convergence with the mesh for the Fermi surface wasn't checked. With an eighth of the points on the mesh for the Fermi surface, the resistivity comes out within 1%, and the wire's differs by 1%. The full mesh's density of states is within 3% of the converged one. The phonons' own mesh wasn't refined. At q = (0, 0, 0.5) and q = (0.5, 0, 0.5) in the reciprocal axes of the cell that is given, where a distortion would double the primitive cell, the phonons are merely interpolated, so an instability there could be missed.", "The remaining notes are on the crystal's structure and ground state.", "Learned potentials relaxed some other structures of this formula and put them higher, and DFT didn't calculate them, so one may still be lower."]}, "run_times": {"this_property": ["Our DFT code, r²SCAN single point, 2 runs (9 atoms): 23 s (54 k-points) and 50 s (588 k-points) on 4 vCPUs (Intel Xeon).", "Our DFT code, r²SCAN relaxation (9 atoms, 225 k-points, 2 steps): 40 s on 4 vCPUs (Intel Xeon).", "Our DFT code, r²SCAN DFPT electron–phonon coupling with its ground state, Boltzmann resistivity and Eliashberg equations (9 atoms, 324 k-points, 12-point q-mesh, 6,144-point fine k- and q-mesh): 17 min on 60 vCPUs (Intel Xeon).", "Together these used 18 vCPU-hours."]}}